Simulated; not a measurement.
{"formula": "KLiY2Cl8", "space_group": "P2/m", "property": "spin–orbit splittings at the band edges", "method": {"name": "r²SCAN with spin–orbit coupling", "program": "dft", "known_error": "In our tests on 11 semiconductors with no atom heavier than tellurium, r²SCAN's split-off energies were typically 5% under the measured ones (in Carrier and Wei, arXiv:cond-mat/0403409), while its gaps are usually too narrow, and its spin splittings have had only one test against measurement (Sakano et al., arXiv:1205.3005)."}, "notes": ["The bands, and so the gap, were made self-consistent with spin–orbit coupling, with no atom moved.", "The crystal has an inversion, which with time reversal keeps every level twofold, so no band's spins are split.", "The remaining notes are on the crystal's structure and ground state.", "The gap of a halide in r²SCAN+rVV10 is typically 25 to 35% too narrow, by our tests."], "values": {"r²SCAN_gap_without_the_coupling_eV": 4.63, "r²SCAN_gap_with_the_coupling_eV": 4.62, "valence_top_at": "Γ", "conduction_bottom_at": "Γ", "valence_spin_splitting_meV": 0, "valence_spin_splitting_coefficient_α_eV_Å": 0, "conduction_spin_splitting_meV": 0, "conduction_spin_splitting_coefficient_α_eV_Å": 0}, "structure": {"cell": {"a": 6.211, "b": 8.179, "c": 6.498, "beta": 94.18}, "sites": [["K", "1a", 0, 0, 0], ["Li", "1b", 0, 0.5, 0], ["Y", "2l", 0.5, 0.2588, 0.5], ["Cl", "2m", 0.2776, 0, 0.6325], ["Cl", "2n", 0.267, 0.5, 0.6533], ["Cl", "4o", 0.2478, 0.2835, 0.1672]], "relaxed_in": "r²SCAN+rVV10", "starting_structure": "a calculated one from the Alexandria database"}, "ground_state": {"method": "r²SCAN+rVV10", "program": "dft", "energy_above_hull_meV_per_atom": 66, "magnetic_order": "none"}, "notes_on_the_results": {"notes": ["Without the coupling, neither edge is a threefold level that lies clear of the other bands, so no split-off energy is given."]}, "run_times": {"this_property": ["r²SCAN single point, 2 runs (12 atoms): 14 s (36 k-points) and 27 s (120 k-points) on 4 vCPUs (Intel Xeon).", "r²SCAN single point with band energies (12 atoms, 36 k-points, bands at 91 k-points): 9 s on 16 vCPUs (Intel Xeon).", "r²SCAN single point with band energies, 2 runs (12 atoms, 36 k-points): 17 s (bands at 11 k-points) and 18 s (bands at 16 k-points) on 4 vCPUs (Intel Xeon).", "r²SCAN+SOC single point with band energies (12 atoms, 36 k-points, with a search for the band edges over many further k-points): 16 s on 16 vCPUs (Intel Xeon).", "Together these used 12 vCPU-minutes."]}}